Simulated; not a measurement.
{"series": "Ions by the loss of F from Si(SiH3)Fₙ, in the gas", "what_changes": "the number of F ligands, n", "about": "These values are gathered from the members' own records, and the series may have further members that aren't given here. A pair of members is compared in the methods that have both. The methods disagree on it if two put it in opposite orders, each by more than any stated margin, and it's otherwise too close to tell if one is within that margin. Signs are counted likewise. A percentage is null where the mean size is within the margin. Agreement between methods doesn't show that they're right.", "quantities": [{"quantity": "the threshold at 0 K of dissociative attachment, with the electron on what is lost, in eV", "methods_and_checks": ["A threshold is the least energy that an electron has to bring for the parts at rest, with no barrier or resonance calculated, and a negative one means that the step gives out energy. Single points in PySCF, in a triple-zeta basis with diffuse functions (quadruple zeta for CCSD(T)), on ωB97X-D3(BJ) structures, with a shared spin–orbit shift and, unless the value is vertical, zero-point energy. A member may never have been made. Each ion has the lowest form that any start reached. Other isomers weren't searched for, and may lie lower. Thresholds of attachment aren't checked against measurements."], "members": [{"member": "e⁻ + Si(SiH3)F → Si(SiH3) + F⁻", "ωB97M-V": 2.7, "PBE0-D3(BJ)": 2.55, "r²SCAN-D4": 2.58, "B2GP-PLYP-D3(BJ)": 2.56, "CCSD(T)": 2.62}, {"member": "e⁻ + Si(SiH3)F2 → Si(SiH3)F + F⁻", "ωB97M-V": 1.93, "PBE0-D3(BJ)": 2.19, "r²SCAN-D4": 2.38, "B2GP-PLYP-D3(BJ)": 2.08, "CCSD(T)": 2.04}, {"member": "e⁻ + Si(SiH3)F3 → Si(SiH3)F2 + F⁻", "ωB97M-V": 3.49, "PBE0-D3(BJ)": 3.35, "r²SCAN-D4": 3.4, "B2GP-PLYP-D3(BJ)": 3.42, "CCSD(T)": 3.56}], "agreement": {"margin": 0.05, "all methods": {"on_each_member's_sign": {"agree": 3, "disagree": 0}, "on_each_pair's_order": {"agree": 3, "disagree": 0}}, "PBE0-D3(BJ) against ωB97M-V": {"on_each_member's_sign": {"agree": 3, "disagree": 0}, "on_each_pair's_order": {"agree": 3, "disagree": 0}, "mean_difference": -0.01, "mean_absolute_difference_as_percent_of_the_mean_size": 6.8, "mean_absolute_difference_in_changes_between_members_as_percent_of_their_mean_size": 26.3}, "r²SCAN-D4 against ωB97M-V": {"on_each_member's_sign": {"agree": 3, "disagree": 0}, "on_each_pair's_order": {"agree": 3, "disagree": 0}, "mean_difference": 0.08, "mean_absolute_difference_as_percent_of_the_mean_size": 8.1, "mean_absolute_difference_in_changes_between_members_as_percent_of_their_mean_size": 36.5}, "B2GP-PLYP-D3(BJ) against ωB97M-V": {"on_each_member's_sign": {"agree": 3, "disagree": 0}, "on_each_pair's_order": {"agree": 3, "disagree": 0}, "mean_difference": -0.02, "mean_absolute_difference_as_percent_of_the_mean_size": 4.4, "mean_absolute_difference_in_changes_between_members_as_percent_of_their_mean_size": 18.6}, "CCSD(T) against ωB97M-V": {"on_each_member's_sign": {"agree": 3, "disagree": 0}, "on_each_pair's_order": {"agree": 3, "disagree": 0}, "mean_difference": 0.0333, "mean_absolute_difference_as_percent_of_the_mean_size": 3.2, "mean_absolute_difference_in_changes_between_members_as_percent_of_their_mean_size": 12.2}}}, {"quantity": "the threshold at 0 K of dissociative ionisation, in eV", "methods_and_checks": ["A threshold is the least energy that an electron has to bring for the parts at rest, with no barrier or resonance calculated, and a negative one means that the step gives out energy. Single points in PySCF, in a triple-zeta basis with diffuse functions (quadruple zeta for CCSD(T)), on ωB97X-D3(BJ) structures, with a shared spin–orbit shift and, unless the value is vertical, zero-point energy. A member may never have been made. Each ion has the lowest form that any start reached. Other isomers weren't searched for, and may lie lower. The check that follows covers only the members that are marked as within it. On 16 measured thresholds of dissociative ionisation (of halomethanes, three hydrides and three carbonyls), ωB97M-V is off by a mean of 0.25 eV (2.1%), which passes the limit of 3% that was set beforehand, as do its trends."], "members": [{"member": "e⁻ + Si(SiH3)F → Si(SiH3)⁺ + F + 2 e⁻", "ωB97M-V": 13.53, "PBE0-D3(BJ)": 13.54, "r²SCAN-D4": 13.74, "B2GP-PLYP-D3(BJ)": 13.52, "CCSD(T)": 13.61}, {"member": "e⁻ + Si(SiH3)F2 → Si(SiH3)F⁺ + F + 2 e⁻", "ωB97M-V": 13.46, "PBE0-D3(BJ)": 13.53, "r²SCAN-D4": 13.72, "B2GP-PLYP-D3(BJ)": 13.54, "CCSD(T)": 13.66}, {"member": "e⁻ + Si(SiH3)F3 → Si(SiH3)F2⁺ + F + 2 e⁻", "ωB97M-V": 14.16, "PBE0-D3(BJ)": 14.14, "r²SCAN-D4": 14.31, "B2GP-PLYP-D3(BJ)": 14.2, "CCSD(T)": 14.34}], "agreement": {"margin": 0.05, "all methods": {"on_each_member's_sign": {"agree": 3, "disagree": 0}, "on_each_pair's_order": {"agree": 2, "disagree": 0, "too_close_to_tell": 1}}, "PBE0-D3(BJ) against ωB97M-V": {"on_each_member's_sign": {"agree": 3, "disagree": 0}, "on_each_pair's_order": {"agree": 2, "disagree": 0, "too_close_to_tell": 1}, "mean_difference": 0.02, "mean_absolute_difference_as_percent_of_the_mean_size": 0.2, "mean_absolute_difference_in_changes_between_members_as_percent_of_their_mean_size": 12.9}, "r²SCAN-D4 against ωB97M-V": {"on_each_member's_sign": {"agree": 3, "disagree": 0}, "on_each_pair's_order": {"agree": 2, "disagree": 0, "too_close_to_tell": 1}, "mean_difference": 0.207, "mean_absolute_difference_as_percent_of_the_mean_size": 1.5, "mean_absolute_difference_in_changes_between_members_as_percent_of_their_mean_size": 15.7}, "B2GP-PLYP-D3(BJ) against ωB97M-V": {"on_each_member's_sign": {"agree": 3, "disagree": 0}, "on_each_pair's_order": {"agree": 2, "disagree": 0, "too_close_to_tell": 1}, "mean_difference": 0.0367, "mean_absolute_difference_as_percent_of_the_mean_size": 0.3, "mean_absolute_difference_in_changes_between_members_as_percent_of_their_mean_size": 12.9}, "CCSD(T) against ωB97M-V": {"on_each_member's_sign": {"agree": 3, "disagree": 0}, "on_each_pair's_order": {"agree": 2, "disagree": 0, "too_close_to_tell": 1}, "mean_difference": 0.153, "mean_absolute_difference_as_percent_of_the_mean_size": 1.1, "mean_absolute_difference_in_changes_between_members_as_percent_of_their_mean_size": 17.1}}}, {"quantity": "the threshold at 0 K of dissociative attachment, with the electron on what remains, in eV", "methods_and_checks": ["A threshold is the least energy that an electron has to bring for the parts at rest, with no barrier or resonance calculated, and a negative one means that the step gives out energy. Single points in PySCF, in a triple-zeta basis with diffuse functions (quadruple zeta for CCSD(T)), on ωB97X-D3(BJ) structures, with a shared spin–orbit shift and, unless the value is vertical, zero-point energy. A member may never have been made. Each ion has the lowest form that any start reached. Other isomers weren't searched for, and may lie lower. Thresholds of attachment aren't checked against measurements."], "members": [{"member": "e⁻ + Si(SiH3)F → Si(SiH3)⁻ + F", "ωB97M-V": 4.39, "PBE0-D3(BJ)": 3.93, "r²SCAN-D4": 3.91, "B2GP-PLYP-D3(BJ)": 4.25, "CCSD(T)": 4.21}, {"member": "e⁻ + Si(SiH3)F2 → Si(SiH3)F⁻ + F", "ωB97M-V": 4.06, "PBE0-D3(BJ)": 3.97, "r²SCAN-D4": 4.12, "B2GP-PLYP-D3(BJ)": 4.18, "CCSD(T)": 4.1}, {"member": "e⁻ + Si(SiH3)F3 → Si(SiH3)F2⁻ + F", "ωB97M-V": 4.77, "PBE0-D3(BJ)": 4.7, "r²SCAN-D4": 4.9, "B2GP-PLYP-D3(BJ)": 4.93, "CCSD(T)": 4.95}], "agreement": {"margin": 0.05, "all methods": {"on_each_member's_sign": {"agree": 3, "disagree": 0}, "on_each_pair's_order": {"agree": 2, "disagree": 1}}, "PBE0-D3(BJ) against ωB97M-V": {"on_each_member's_sign": {"agree": 3, "disagree": 0}, "on_each_pair's_order": {"agree": 2, "disagree": 0, "too_close_to_tell": 1}, "mean_difference": -0.207, "mean_absolute_difference_as_percent_of_the_mean_size": 4.7, "mean_absolute_difference_in_changes_between_members_as_percent_of_their_mean_size": 54.9}, "r²SCAN-D4 against ωB97M-V": {"on_each_member's_sign": {"agree": 3, "disagree": 0}, "on_each_pair's_order": {"agree": 2, "disagree": 1}, "mean_difference": -0.0967, "mean_absolute_difference_as_percent_of_the_mean_size": 5.1, "mean_absolute_difference_in_changes_between_members_as_percent_of_their_mean_size": 85.9}, "B2GP-PLYP-D3(BJ) against ωB97M-V": {"on_each_member's_sign": {"agree": 3, "disagree": 0}, "on_each_pair's_order": {"agree": 3, "disagree": 0}, "mean_difference": 0.0467, "mean_absolute_difference_as_percent_of_the_mean_size": 3.2, "mean_absolute_difference_in_changes_between_members_as_percent_of_their_mean_size": 42.3}, "CCSD(T) against ωB97M-V": {"on_each_member's_sign": {"agree": 3, "disagree": 0}, "on_each_pair's_order": {"agree": 3, "disagree": 0}, "mean_difference": 0.0133, "mean_absolute_difference_as_percent_of_the_mean_size": 3.0, "mean_absolute_difference_in_changes_between_members_as_percent_of_their_mean_size": 50.7}}}]}